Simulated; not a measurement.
{"formula": "La5Al2Bi", "space_group": "I4/mcm", "property": "magnetic ground state among collinear orders", "method": {"name": "r²SCAN", "program": "dft", "known_error": "On metals with no moment on V to Ni or in an f shell in our tests, it told rightly whether a magnet has a net moment or is an antiferromagnet in 4 of 7, gave moments to 7 of 18 that have no magnetic order, and made weak magnets' moments several times too large. Its competing phases and elements may have used any of our builds. Put on one zero, their energies agreed within 0.13 meV per atom in nine of ten, but about one magnetic run in fifty ended in another state."}, "notes": ["The moments are spins alone, and a site's is that within a sphere whose radius is about 0.4 of its atom's shortest bond.", "A label such as La1 counts that element's sites, in the structure's order.", "The values with spin–orbit coupling rest on a further run, with no atom moved and the spins started along c. All the others leave it out.", "The polarisation is averaged over about 0.1 eV.", "r²SCAN can give a metal moments that are too large, or that the real one lacks, and can choose the wrong order."], "caution": "Some of these results are doubtful; see the notes after them.", "structure": {"cell": {"a": 8.491, "c": 14.35}, "sites": [["La", "4c", 0, 0, 0], ["La", "16l", 0.1709, 0.6709, 0.1464], ["Al", "8h", 0.383, 0.883, 0], ["Bi", "4a", 0, 0, 0.25]], "relaxed_in": "r²SCAN", "starting_structure": "a calculated one from the Alexandria database"}, "values": {"magnetic_order": "ferromagnetic", "kind_of_order_is_decided_in_this_method": true, "net_moment_μB_per_formula_unit": 0.98, "magnetisation_T": 0.044, "site_moments_μB": {"La1": 0.44, "La2": 0.03}, "spin_polarisation_at_fermi_level_percent": 45, "with_spin_orbit": {"sizes_of_spin_moments_μB": {"La": {"from": 0.03, "to": 0.43}}, "net_spin_moment_μB_per_formula_unit": 0.96}, "without_it_on_the_same_k_points": {"sizes_of_spin_moments_μB": {"La": {"from": 0.03, "to": 0.44}}, "net_spin_moment_μB_per_formula_unit": 0.96}, "list_of_orders": [{"order": "parallel spins (0.2 μB on La)", "energy_meV_per_magnetic_atom": 0}, {"order": "spins opposed in none of the La1–La1 pairs at 6.06 Å and half at 7.00 Å (0.3 μB on La)", "energy_meV_per_magnetic_atom": 25}, {"order": "spins opposed in half of the La1–La1 pairs at 6.06 Å and half at 7.00 Å (0.2 μB on La)", "energy_meV_per_magnetic_atom": 53}, {"order": "spins opposed in none of the La1–La1 pairs at 6.06 Å and all at 7.00 Å (0.3 μB on La)", "energy_meV_per_magnetic_atom": 54}]}, "ground_state": {"method": "r²SCAN", "program": "dft", "energy_above_hull_meV_per_atom": 23}, "notes_on_the_results": {"notes": ["By their coarse meshes of k-points, the list's energies can be several meV off.", "This is the lowest state found from nine collinear starts. The list's distances and energies, per magnetic atom, are from rougher runs with fewer k-points, on the structure to which parallel spins first relaxed. With the two compared states relaxed and with the full k-points, the best other state of short period (spins opposed in none of the pairs at 6.06 Å and all at 7.00 Å) lies 69 meV per magnetic atom higher. An order that turns over less often, as with two layers up and two down, or unevenly, as with one spin in four, lies closer to parallel spins, at +39 meV per magnetic atom with the full k-points, but isn't counted as the best other state. At least one more order whose period is longer than the shortest in its direction lies closer too, and isn't counted either. The list leaves out further states, from +63 up. The atoms that count as magnetic here are 1/5 of the La."]}}